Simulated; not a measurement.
{"formula": "BiInWO6", "space_group": "P-31c", "property": "band gap", "method": {"name": "HSE06, without phonons or spin–orbit coupling, but for the values that name the coupling", "program": "dft", "known_error": "In our tests on 25 oxides of early transition metals to which it gave 2 to 4 eV, HSE06 missed the measured gap, mostly an edge of absorption, by 0.4 eV on average, and was usually too wide."}, "notes": ["The change that spin–orbit coupling makes to the gap is from HSE06 made self-consistent with it."], "structure": {"cell": {"a": 5.405, "c": 9.709}, "sites": [["Bi", "2b", 0, 0, 0], ["In", "2c", "1/3", "2/3", 0.25], ["W", "2d", "2/3", "1/3", 0.25], ["O", "12i", 0.0318, 0.3796, 0.6382]], "relaxed_in": "r²SCAN", "starting_structure": "a calculated one from the Alexandria database"}, "values": {"band_gap_eV": 2.47, "gap_type": "indirect", "valence_top_at": "Γ", "conduction_bottom_at": "M", "least_direct_gap_eV": 2.65, "least_direct_gap_at": "Γ", "band_gap_with_spin_orbit_eV": 2.25, "least_direct_gap_with_spin_orbit_eV": 2.53}, "ground_state": {"method": "r²SCAN", "program": "dft", "energy_above_hull_meV_per_atom": 86, "band_gap_eV": 1.77, "band_gap_with_spin_orbit_eV": 1.59, "magnetic_order": "none"}, "run_times": {"this_property": ["HSE06 single point with band energies, 2 runs (18 atoms): 16 s (18 k-points, bands at 1 k-point) and 33 s (48 k-points, bands at 3 k-points) on 16 vCPUs (AMD EPYC).", "HSE06+SOC single point with band energies (18 atoms, 18 k-points, bands at 1 k-point): 2.0 min on 16 vCPUs (AMD EPYC).", "Together these used 46 vCPU-minutes."]}}